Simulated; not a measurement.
{"material": "TiCu₂Al on AlN(000-1)", "family": "contacts to nitride semiconductors", "design": {"semiconductor": "AlN", "face": "(000-1)", "contact": "TiCu2Al"}, "name": "TiCu₂Al on AlN(000-1)", "semiconductor": "AlN", "semiconductor_face": "(000-1)", "contact": "TiCu2Al", "contact_structure": "relaxed from COD 1541231", "contact_space_group": "Fm-3m", "spin": "none, so any magnetic order is left out", "terminating_element": null, "segregated_element": null, "method": "Periodic cells of alternating semiconductor and contact, each with two interfaces and its own orientation of the contact, which takes the strain. The learned potential PET-MAD chose each cell's endings and arrangement. Our DFT code then relaxed all but the semiconductor's middle in r²SCAN (PAW, 480 eV). A barrier joins r²SCAN's Fermi level to the bulk's HSE06 band edges through the electrostatic potential in that middle, with spin–orbit coupling in the valence edge. It is the named face's, and the interface energy is the mean of that face's and the opposite one's. The interface energy is against the bulk semiconductor and the strained contact, whose strain energy is the learned potential's, at the chemical potentials given, which are in the middle of any range that is left free, and against the pure element for any added atoms. That with no reservoir has each cell at the potentials that favour it least, of those that the two crystals allow. A relaxation has settled once its forces are under 0.12 eV/Å and the next step promises under 0.03 eV, or once they are under 0.35 eV/Å and two steps have gained under 0.03 eV.", "check_against_measurements": {"summary": "This method failed its comparison with measurements on such contacts. Against published electron barriers of 13 contacts on GaN and AlN, it was 1.16 eV off (root mean square), though studies of n-type and p-type layers differ by more than that among themselves. Within one study, the difference between two contacts was 1.00 eV off, which is worse than the 0.42 eV of predicting none. AlGaN₂, BN, most compounds and interface energies are unchecked. That comparison came before the search was made to favour stoichiometric faces, and a rerun of most of its cases was still worse than predicting none. The calculated gaps of GaN and AlN are 3.15 and 5.61 eV, against a measured 3.43 (Liu et al., MRS Proceedings) and 6.02 (Physical Review B 82, 075208, 2010). So these values are this method's, and aren't known to be a real contact's.", "properties": {}}, "notes": ["with one cell, the barrier is that of the arrangement found, and another search could give a different one", "on this polar face the barrier is rough, as the potential's slope in the semiconductor's middle is followed in a straight line to the face", "every interface is clean and at 0 K; the search lets the outer 3 to 4 Å of each crystal mix, which for a reactive metal can take up most or all of the contact, as that may be only 11 Å thick", "the search is short and can miss the lowest arrangement, and the barriers have no image lowering or band bending", "the k-mesh is shifted to leave out the zone's centre, so states at a band's very edge aren't sampled; a negative barrier means that the Fermi level lies in the band, and its size is rough", "VASP supplied the band edges' small steps from the k-mesh to the true extrema, and the spin–orbit shift", "in choosing the cells, any more or less N than a stoichiometric face has was priced at whichever end of the semiconductor's range of chemical potentials favours it least", "the search could add or remove outer atoms, so the element that meets the contact needn't be the one that usually ends this face"], "electron_barrier_eV": 3.03, "hole_barrier_eV": 2.57, "hse06_band_gap_eV": 5.61, "interface_energy_J_per_m2": 2.31, "interface_energy_with_no_reservoir_J_per_m2": 2.38, "values_are": "means over the cells", "cells_without_a_result": 0, "barrier_standard_error_eV": 0.27, "barrier_standard_error_is": "from the 0.27 eV by which such a contact's cells usually scatter", "chemical_potentials_against_the_elements_eV": {"Al": -0.46, "N": -2.81, "Ti": -0.46, "Cu": -0.23}, "cells": [{"contact_face": "(111)", "contact_strains_percent": [-2.9, -2.9], "area_angstrom2": 58.5, "formula": "Al79Cu30N63Ti16", "electron_barrier_eV": 3.03, "hole_barrier_eV": 2.57, "interface_energy_J_per_m2": 2.31, "rough_electron_barrier_at_the_opposite_face_eV": 1.99, "k_mesh": [4, 4, 1], "largest_force_eV_per_angstrom": 0.163, "relaxation_settled": true, "thickest_mixed_layer_angstrom": 0.0, "contact_atoms": 62, "contact_atoms_over_3.6_angstrom_from_the_semiconductors": 45, "structure_from_the_learned_potential": {"lattice_angstrom": [[6.212, 5.38, 0.0], [-7.765, 2.69, 0.0], [4.739, 0.896, 37.228]], "species": ["Cu", "Cu", "Cu", "Cu", "Ti", "Ti", "Ti", "Ti", "Cu", "Al", "Cu", "Al", "Al", "Al", "Cu", "Cu", "Cu", "Al", "Al", "Al", "Al", "Al", "Al", "Al", "N", "N", "N", "N", "N", "N", "N", "Al", "Al", "Al", "Al", "Al", "Al", "Al", "N", "N", "N", "N", "N", "N", "N", "Al", "Al", "Al", "Al", "Al", "Al", "Al", "N", "N", "N", "N", "N", "N", "N", "Al", "Al", "Al", "Al", "Al", "Al", "Al", "N", "N", "N", "N", "N", "N", "N", "Al", "Al", "Al", "Al", "Al", "Al", "Al", "N", "N", "N", "N", "N", "N", "N", "Al", "Al", "Al", "Al", "Al", "Al", "Al", "N", "N", "N", "N", "N", "N", "N", "Al", "Al", "Al", "Al", "Al", "Al", "Al", "N", "N", "N", "N", "N", "N", "N", "Al", "Al", "Al", "Al", "Al", "Al", "Al", "N", "N", "N", "N", "N", "N", "N", "Al", "Al", "Al", "Al", "Al", "Al", "Al", "N", "N", "N", "N", "N", "N", "N", "Ti", "Cu", "Ti", "Ti", "Ti", "Cu", "Cu", "Cu", "Cu", "Al", "Al", "Al", "Al", "Cu", "Cu", "Cu", "Cu", "Ti", "Ti", "Ti", "Ti", "Cu", "Cu", "Cu", "Cu", "Al", "Al", "Al", "Al", "Cu", "Cu", "Cu", "Cu", "Ti", "Ti", "Ti", "Ti", "Cu", "Cu", "Cu", "Cu", "Al", "Al", "Al", "Al"], "cartesian_positions_angstrom": [[-1.605, 2.688, -15.328], [-2.377, 6.72, -15.26], [-5.497, 4.026, -15.268], [1.501, 5.388, -15.265], [3.041, 3.575, -14.328], [-3.962, 2.256, -14.149], [-0.807, 4.932, -14.157], [-0.041, 0.884, -14.153], [0.716, 3.132, -12.754], [-1.612, 2.685, -12.854], [3.816, 5.817, -12.892], [-5.505, 4.031, -12.72], [1.499, 5.391, -12.732], [-2.36, 6.719, -12.737], [-3.155, 4.49, -12.827], [-0.047, 7.175, -12.529], [3.074, 3.588, -11.858], [0.008, 5.416, -10.327], [-1.517, 8.038, -10.34], [-4.698, 2.678, -10.339], [1.498, 2.688, -10.197], [3.134, 5.427, -10.223], [-1.548, 2.692, -10.193], [-3.083, 5.335, -10.221], [-0.009, 3.632, -9.658], [3.105, 3.589, -9.675], [-1.506, 0.88, -9.678], [-6.229, 3.588, -9.658], [1.569, 6.292, -9.667], [-1.549, 6.254, -9.663], [-3.14, 3.556, -9.673], [-0.004, 3.606, -7.727], [-1.534, 0.889, -7.739], [-6.216, 3.578, -7.733], [1.552, 6.284, -7.738], [3.106, 3.587, -7.722], [-1.546, 6.274, -7.737], [-3.121, 3.575, -7.736], [-1.554, 2.688, -7.194], [1.55, 2.692, -7.189], [-3.106, 5.375, -7.19], [3.111, 5.382, -7.191], [0.005, 5.388, -7.169], [-1.55, 8.062, -7.17], [-4.665, 2.689, -7.169], [-4.66, 2.689, -5.255], [-3.103, 5.378, -5.262], [-1.553, 2.689, -5.265], [0.002, 5.382, -5.255], [0.001, -0.002, -5.256], [1.552, 2.689, -5.261], [3.108, 5.382, -5.263], [-6.213, 3.587, -4.689], [3.106, 3.586, -4.697], [-3.105, 3.585, -4.693], [-1.554, 6.275, -4.688], [-1.553, 0.897, -4.692], [-0.001, 3.585, -4.694], [1.555, 6.275, -4.688], [-6.212, 3.586, -2.781], [3.106, 3.586, -2.781], [-3.106, 3.586, -2.781], [-1.553, 6.276, -2.781], [-1.553, 0.897, -2.781], [0.0, 3.586, -2.781], [1.553, 6.276, -2.781], [-4.659, 2.69, -2.193], [-3.106, 5.38, -2.193], [-1.553, 2.69, -2.193], [0.0, 5.38, -2.193], [0.0, 0.0, -2.193], [1.553, 2.69, -2.193], [3.106, 5.38, -2.193], [-4.659, 2.69, -0.294], [-3.106, 5.38, -0.294], [-1.553, 2.69, -0.294], [0.0, 5.38, -0.294], [0.0, 0.0, -0.294], [1.553, 2.69, -0.294], [3.106, 5.38, -0.294], [-6.212, 3.586, 0.294], [3.106, 3.586, 0.294], [-3.106, 3.586, 0.294], [-1.553, 6.276, 0.294], [-1.553, 0.897, 0.294], [0.0, 3.586, 0.294], [1.553, 6.276, 0.294], [-6.212, 3.586, 2.193], [3.106, 3.586, 2.193], [-3.106, 3.586, 2.193], [-1.553, 6.276, 2.193], [-1.553, 0.897, 2.193], [0.0, 3.586, 2.193], [1.553, 6.276, 2.193], [-4.659, 2.69, 2.781], [-3.106, 5.38, 2.781], [-1.553, 2.69, 2.781], [0.0, 5.38, 2.781], [0.0, 0.0, 2.781], [1.553, 2.69, 2.781], [3.106, 5.38, 2.781], [-4.654, 2.691, 4.668], [-3.106, 5.382, 4.674], [-1.552, 2.69, 4.664], [0.001, 5.375, 4.668], [-0.002, 0.003, 4.668], [1.557, 2.689, 4.674], [3.105, 5.378, 4.674], [-6.211, 3.581, 5.276], [3.106, 3.586, 5.297], [-3.098, 3.587, 5.288], [-1.548, 6.278, 5.275], [-1.558, 0.902, 5.288], [-0.003, 3.578, 5.287], [1.55, 6.278, 5.276], [-1.541, 6.277, 7.148], [-3.079, 3.598, 7.169], [1.546, 6.286, 7.15], [-0.002, 3.557, 7.168], [3.106, 3.587, 7.19], [-6.216, 3.576, 7.15], [-1.578, 0.914, 7.169], [-3.073, 5.392, 7.78], [0.009, 5.354, 7.77], [1.548, 2.655, 7.78], [3.078, 5.402, 7.782], [-4.641, 2.708, 7.771], [6.186, 5.385, 7.768], [-1.552, 2.69, 7.858], [-3.039, 5.464, 9.652], [0.028, 5.284, 9.627], [1.595, 2.587, 9.653], [2.998, 5.395, 9.657], [-4.585, 2.76, 9.629], [6.114, 5.404, 9.623], [-1.548, 2.691, 9.782], [3.106, 3.584, 10.098], [-3.072, 3.688, 10.341], [0.077, 3.509, 10.342], [1.442, 6.369, 10.308], [-1.653, 0.872, 10.341], [-6.238, 3.441, 10.305], [-1.418, 6.324, 10.303], [-0.006, 7.178, 11.55], [3.123, 3.588, 11.999], [-3.014, 4.256, 12.307], [0.552, 3.198, 12.308], [-2.14, 0.628, 12.308], [1.622, 5.331, 13.28], [-5.394, 4.099, 13.278], [-2.373, 6.714, 13.278], [-1.537, 2.693, 13.448], [-3.843, 2.238, 14.109], [-0.767, 4.921, 14.108], [0.016, 0.917, 14.106], [3.13, 3.586, 14.291], [-6.189, 1.795, 14.19], [-3.087, 4.48, 15.035], [0.802, 3.144, 15.034], [-2.303, 0.445, 15.033], [-5.465, 3.901, 15.862], [-1.528, 2.689, 15.975], [-2.167, 6.747, 15.866], [1.487, 5.491, 15.866], [-0.759, 4.906, 16.854], [3.129, 3.582, 16.786], [-3.833, 2.25, 16.856], [0.006, 0.913, 16.856], [-3.089, 4.494, 17.682], [0.814, 3.14, 17.682], [-6.187, 1.792, 17.678], [-2.311, 0.434, 17.679], [-5.411, 4.031, 18.489], [-1.53, 2.686, 18.528], [-2.303, 6.726, 18.496], [1.578, 5.38, 18.497], [0.023, 0.902, 19.423], [-3.852, 2.243, 19.424], [3.13, 3.582, 19.391], [-0.753, 4.922, 19.422], [-3.084, 4.484, 20.424], [0.81, 3.137, 20.426], [-6.185, 1.792, 20.328], [-2.306, 0.44, 20.413], [-5.408, 4.03, 21.214], [-1.528, 2.685, 21.222], [-2.302, 6.725, 21.201], [1.578, 5.379, 21.21]]}, "structure_relaxed_in_r2scan": {"lattice_angstrom": [[6.212, 5.38, 0.0], [-7.765, 2.69, 0.0], [4.76, 0.89, 37.091]], "species": ["Cu", "Cu", "Cu", "Cu", "Ti", "Ti", "Ti", "Ti", "Cu", "Al", "Cu", "Al", "Al", "Al", "Cu", "Cu", "Cu", "Al", "Al", "Al", "Al", "Al", "Al", "Al", "N", "N", "N", "N", "N", "N", "N", "Al", "Al", "Al", "Al", "Al", "Al", "Al", "N", "N", "N", "N", "N", "N", "N", "Al", "Al", "Al", "Al", "Al", "Al", "Al", "N", "N", "N", "N", "N", "N", "N", "Al", "Al", "Al", "Al", "Al", "Al", "Al", "N", "N", "N", "N", "N", "N", "N", "Al", "Al", "Al", "Al", "Al", "Al", "Al", "N", "N", "N", "N", "N", "N", "N", "Al", "Al", "Al", "Al", "Al", "Al", "Al", "N", "N", "N", "N", "N", "N", "N", "Al", "Al", "Al", "Al", "Al", "Al", "Al", "N", "N", "N", "N", "N", "N", "N", "Al", "Al", "Al", "Al", "Al", "Al", "Al", "N", "N", "N", "N", "N", "N", "N", "Al", "Al", "Al", "Al", "Al", "Al", "Al", "N", "N", "N", "N", "N", "N", "N", "Ti", "Cu", "Ti", "Ti", "Ti", "Cu", "Cu", "Cu", "Cu", "Al", "Al", "Al", "Al", "Cu", "Cu", "Cu", "Cu", "Ti", "Ti", "Ti", "Ti", "Cu", "Cu", "Cu", "Cu", "Al", "Al", "Al", "Al", "Cu", "Cu", "Cu", "Cu", "Ti", "Ti", "Ti", "Ti", "Cu", "Cu", "Cu", "Cu", "Al", "Al", "Al", "Al"], "cartesian_positions_angstrom": [[-1.639, 2.684, -15.238], [-2.418, 6.7, -15.217], [-5.547, 4.026, -15.233], [1.468, 5.391, -15.229], [2.987, 3.564, -14.299], [-4.054, 2.256, -14.078], [-0.828, 4.952, -14.081], [-0.042, 0.854, -14.082], [0.686, 3.116, -12.754], [-1.664, 2.672, -12.783], [3.755, 5.806, -12.966], [-5.534, 4.031, -12.694], [1.453, 5.384, -12.706], [-2.404, 6.729, -12.711], [-3.188, 4.511, -12.87], [-0.087, 7.175, -12.53], [3.044, 3.594, -11.848], [0.01, 5.414, -10.337], [-1.521, 8.035, -10.356], [-4.692, 2.682, -10.353], [1.476, 2.684, -10.213], [3.141, 5.448, -10.257], [-1.547, 2.693, -10.208], [-3.069, 5.327, -10.258], [-0.022, 3.635, -9.635], [3.105, 3.59, -9.69], [-1.5, 0.888, -9.663], [-6.228, 3.585, -9.654], [1.573, 6.294, -9.664], [-1.548, 6.254, -9.655], [-3.137, 3.553, -9.658], [-0.005, 3.608, -7.739], [-1.533, 0.888, -7.756], [-6.213, 3.578, -7.754], [1.554, 6.282, -7.76], [3.108, 3.588, -7.765], [-1.549, 6.276, -7.756], [-3.122, 3.575, -7.754], [-1.555, 2.688, -7.178], [1.554, 2.693, -7.185], [-3.109, 5.376, -7.184], [3.112, 5.379, -7.186], [0.004, 5.392, -7.16], [-1.547, 8.064, -7.161], [-4.665, 2.686, -7.161], [-4.66, 2.69, -5.263], [-3.107, 5.379, -5.273], [-1.554, 2.689, -5.27], [0.003, 5.383, -5.262], [0.0, -0.002, -5.263], [1.554, 2.69, -5.273], [3.108, 5.379, -5.274], [-6.213, 3.589, -4.684], [3.106, 3.587, -4.688], [-3.105, 3.588, -4.685], [-1.554, 6.273, -4.683], [-1.554, 0.897, -4.685], [-0.0, 3.585, -4.687], [1.557, 6.276, -4.682], [-6.212, 3.586, -2.781], [3.106, 3.586, -2.781], [-3.106, 3.586, -2.781], [-1.553, 6.276, -2.781], [-1.553, 0.897, -2.781], [0.0, 3.586, -2.781], [1.553, 6.276, -2.781], [-4.659, 2.69, -2.193], [-3.106, 5.38, -2.193], [-1.553, 2.69, -2.193], [0.0, 5.38, -2.193], [0.0, 0.0, -2.193], [1.553, 2.69, -2.193], [3.106, 5.38, -2.193], [-4.659, 2.69, -0.294], [-3.106, 5.38, -0.294], [-1.553, 2.69, -0.294], [0.0, 5.38, -0.294], [0.0, 0.0, -0.294], [1.553, 2.69, -0.294], [3.106, 5.38, -0.294], [-6.212, 3.586, 0.294], [3.106, 3.586, 0.294], [-3.106, 3.586, 0.294], [-1.553, 6.276, 0.294], [-1.553, 0.897, 0.294], [0.0, 3.586, 0.294], [1.553, 6.276, 0.294], [-6.212, 3.586, 2.193], [3.106, 3.586, 2.193], [-3.106, 3.586, 2.193], [-1.553, 6.276, 2.193], [-1.553, 0.897, 2.193], [0.0, 3.586, 2.193], [1.553, 6.276, 2.193], [-4.659, 2.69, 2.781], [-3.106, 5.38, 2.781], [-1.553, 2.69, 2.781], [0.0, 5.38, 2.781], [0.0, 0.0, 2.781], [1.553, 2.69, 2.781], [3.106, 5.38, 2.781], [-4.656, 2.691, 4.681], [-3.104, 5.382, 4.69], [-1.553, 2.69, 4.676], [-0.001, 5.378, 4.681], [-0.002, 0.002, 4.682], [1.554, 2.688, 4.69], [3.102, 5.38, 4.689], [-6.211, 3.578, 5.262], [3.107, 3.587, 5.271], [-3.1, 3.584, 5.268], [-1.546, 6.28, 5.264], [-1.555, 0.903, 5.266], [-0.006, 3.582, 5.266], [1.546, 6.281, 5.264], [-1.534, 6.276, 7.166], [-3.09, 3.59, 7.173], [1.543, 6.29, 7.165], [-0.005, 3.573, 7.171], [3.107, 3.587, 7.187], [-6.22, 3.57, 7.163], [-1.566, 0.91, 7.17], [-3.079, 5.384, 7.727], [0.012, 5.357, 7.756], [1.543, 2.664, 7.722], [3.089, 5.401, 7.728], [-4.646, 2.71, 7.754], [6.185, 5.382, 7.745], [-1.552, 2.691, 7.816], [-3.035, 5.471, 9.617], [0.025, 5.347, 9.675], [1.597, 2.587, 9.607], [2.991, 5.396, 9.618], [-4.64, 2.729, 9.668], [6.166, 5.376, 9.656], [-1.551, 2.69, 9.751], [3.106, 3.586, 10.003], [-3.083, 3.678, 10.289], [0.072, 3.519, 10.289], [1.492, 6.344, 10.266], [-1.644, 0.87, 10.285], [-6.245, 3.504, 10.246], [-1.464, 6.301, 10.247], [-0.013, 7.222, 11.896], [3.115, 3.576, 11.915], [-3.018, 4.205, 12.19], [0.521, 3.139, 12.179], [-2.132, 0.649, 12.185], [1.58, 5.324, 13.21], [-5.388, 4.055, 13.241], [-2.343, 6.724, 13.209], [-1.534, 2.68, 13.44], [-3.877, 2.215, 14.005], [-0.766, 4.932, 13.995], [0.032, 0.876, 14.004], [3.132, 3.574, 14.209], [-6.197, 1.775, 14.614], [-3.092, 4.457, 14.936], [0.778, 3.12, 14.93], [-2.305, 0.447, 14.938], [-5.441, 3.97, 15.857], [-1.528, 2.685, 15.92], [-2.249, 6.718, 15.852], [1.536, 5.41, 15.846], [-0.755, 4.912, 16.719], [3.132, 3.578, 16.719], [-3.844, 2.231, 16.72], [0.008, 0.893, 16.716], [-3.098, 4.479, 17.591], [0.806, 3.129, 17.591], [-6.197, 1.783, 17.566], [-2.313, 0.425, 17.588], [-5.42, 4.026, 18.484], [-1.545, 2.679, 18.477], [-2.325, 6.706, 18.469], [1.57, 5.368, 18.464], [0.009, 0.893, 19.309], [-3.86, 2.227, 19.308], [3.115, 3.577, 19.324], [-0.758, 4.914, 19.308], [-3.1, 4.479, 20.321], [0.807, 3.122, 20.344], [-6.184, 1.791, 20.218], [-2.321, 0.428, 20.321], [-5.411, 4.025, 21.162], [-1.546, 2.677, 21.125], [-2.322, 6.718, 21.126], [1.567, 5.36, 21.147]]}}], "notes_on_the_results": {"notes": ["the search could add or remove atoms at the chemical potentials given, as if from a reservoir, and the interface energy includes what that gained; had the two crystals been their only source, with pure elements left over, the same cells would give 2.38 J/m², or less if those elements reacted in turn"]}, "run_times": ["structure search with the learned potential PET-MAD (188 atoms): 694 s on 16 vCPUs (AMD EPYC).", "r²SCAN relaxation in our DFT code (188 atoms): 392 s on 16 vCPUs (Intel Xeon).", "r²SCAN single point in our DFT code (188 atoms): 1,397 s on 16 vCPUs (Intel Xeon)."]}